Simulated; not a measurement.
{"material": "amorphous Si₇₄Ge₁₆Sr₁₀ oxide", "family": "silicate glasses and oxynitrides", "design": {"base": "Si", "second": "Sr", "second_percent": 10, "third": "Ge", "third_percent": 16, "fourth": null, "fourth_percent": 0, "nitrogen": 0}, "nominal_atomic_percent": {"Ge": 5.52, "O": 65.52, "Si": 25.52, "Sr": 3.45}, "method": "One cell of this glass, which learned potentials quenched from the melt and DFT then relaxed. One cell's values scatter about the glass's. Springs kept the hot anions from pairing. So fast a quench leaves more disorder than a real glass has, and the composition may really crystallise or unmix. VASP then calculated the cells in r²SCAN+rVV10 at one k-point, without spin. A cell counts as relaxed if no force is over 0.15 eV/Å. A learned potential proposes how the ions follow a strain or a field, and directions in which it slides are pinned. That can leave one cell's modulus a fifth too high. The moduli are Voigt's averages, an upper bound. Neighbours are counted within 1.32 times the cation's usual distance to its three nearest anions, and their means are over the cations. The mean bond length averages each kind of bond's median. The formation energy is from the elements' crystals and molecules, whose runs had their own cutoff and k-meshes, with no correction. The electrons' responses are plain r²SCAN's. The spectrum is of independent electrons on a finer mesh, with the empty bands raised by HSE06's shift. Tauc's line is fitted where α is 30,000 to 200,000 per cm, and no gap is given where it ends well below the cells' lowest transitions. The index is at 633 nm, from ε∞ in a finite field, with that spectrum's dispersion.", "check_against_measurements": {"summary": "Against measurements on dense films and bulk glasses of oxides and oxynitrides, this method's mean error, and its root-mean-square error in a change, were: density 1% low and 5% (45 cases); Young's modulus 18% low and 21% (29 cases); index 1% high and 3% (34 cases); dielectric constant κ 3% low and 37% (76 cases); Tauc gap 13% low and 23% (31 cases, and 1 with no value). Over amorphous materials of all sorts, they were 1% high and 2% for 50 bond lengths, and 1% high and 13% for 53 coordination numbers. No formation energy or thermal conductivity was compared.", "properties": {"density": {"bar": "met", "least_change_taken_as_resolved": "12%"}, "Young's modulus": {"bar": "missed, with an error in a change of 21% (23% among films), against a bar of 11% and 64% for predicting no change", "least_change_taken_as_resolved": "26%"}, "refractive index": {"bar": "missed, with an error in a change of 4.1% among films, against a bar of 3.5% and 19% for predicting no change", "least_change_taken_as_resolved": "7%"}, "dielectric constant κ": {"bar": "missed, with an error in a change of 37% (45% among films), against a bar of 15% and 90% for predicting no change", "least_change_taken_as_resolved": "57%"}, "Tauc gap": {"bar": "missed, with an error in a change of 23%, against a bar of 9% and 39% for predicting no change", "least_change_taken_as_resolved": "26%"}, "mean bond length": {"bar": "missed, with an error in a change of 2.7% among films, against a bar of 2% and 22% for predicting no change", "least_change_taken_as_resolved": "4%"}, "mean coordination number": {"bar": "missed, with an error in a change of 13% (15% among films), against a bar of 10% and 69% for predicting no change", "least_change_taken_as_resolved": "17%"}}}, "atoms_in_the_cell": {"Ge": 5, "O": 66, "Si": 26, "Sr": 4}, "density_g_per_cm3": 2.791, "youngs_modulus_gpa": 51.414, "mean_coordination": 4.314, "mean_bond_length_angstrom": 1.812, "formation_energy_ev_per_atom": -2.836, "bulk_modulus_gpa": 27.955, "shear_modulus_gpa": 21.54, "failures": [], "structure_from_the_learned_potential": {"cubic_cell_side_angstrom": 11.445, "positions_angstrom": {"Ge": [[9.861, 5.995, 5.85], [1.835, 10.382, 10.632], [3.278, 8.429, 8.641], [1.516, 6.432, 10.428], [4.416, 2.942, 1.888]], "O": [[6.985, 1.637, 10.232], [4.257, 8.751, 7.073], [6.193, 10.421, 7.801], [8.697, 5.925, 7.144], [9.527, 2.558, 2.043], [8.055, 5.762, 2.255], [2.206, 4.849, 10.522], [2.055, 2.237, 7.331], [5.285, 3.61, 3.238], [9.126, 9.498, 10.307], [6.111, 2.883, 5.677], [0.682, 6.751, 0.448], [6.948, 4.181, 10.64], [2.923, 10.105, 9.283], [8.989, 6.812, 4.6], [6.1, 5.345, 6.85], [0.537, 2.765, 3.09], [7.73, 0.817, 1.195], [1.516, 0.664, 10.418], [1.997, 7.74, 7.611], [0.634, 0.116, 6.645], [0.358, 9.497, 10.531], [9.813, 1.117, 7.698], [11.353, 6.626, 6.478], [2.71, 10.231, 0.719], [10.345, 9.604, 1.262], [3.401, 0.129, 6.649], [3.939, 2.885, 10.004], [9.454, 6.594, 0.314], [1.176, 0.292, 2.397], [6.625, 7.272, 3.846], [10.236, 4.512, 4.982], [10.421, 9.411, 3.867], [10.734, 7.231, 2.494], [3.99, 4.277, 0.894], [8.632, 3.126, 8.862], [5.35, 1.791, 1.0], [6.818, 7.901, 7.203], [7.792, 9.656, 4.178], [3.942, 3.851, 6.669], [4.736, 5.493, 10.197], [0.274, 2.397, 0.581], [7.097, 6.209, 9.11], [9.562, 10.945, 5.749], [3.046, 2.125, 2.509], [9.223, 0.239, 3.258], [0.32, 6.433, 9.143], [5.073, 8.375, 9.3], [2.747, 7.674, 10.237], [10.42, 0.239, 11.021], [1.91, 5.103, 7.63], [5.896, 11.011, 11.024], [5.628, 9.432, 2.705], [10.767, 3.578, 7.311], [7.36, 4.688, 4.44], [1.293, 3.838, 5.546], [1.982, 1.335, 4.764], [7.861, 8.327, 1.778], [11.075, 2.373, 9.602], [6.083, 3.099, 8.243], [1.171, 9.065, 2.459], [10.912, 4.711, 1.61], [7.425, 2.113, 3.535], [6.707, 6.685, 0.156], [3.227, 10.452, 3.373], [10.698, 1.916, 5.35]], "Si": [[2.066, 0.893, 6.321], [11.034, 8.825, 2.495], [7.753, 6.105, 3.805], [3.713, 4.267, 10.707], [11.172, 3.429, 5.71], [7.145, 3.069, 9.496], [2.112, 10.379, 2.303], [10.348, 10.007, 11.139], [1.005, 6.469, 7.671], [6.955, 8.714, 3.108], [9.227, 10.409, 4.238], [7.187, 6.355, 7.521], [10.803, 6.259, 1.2], [6.558, 3.309, 4.172], [8.471, 1.434, 2.494], [5.696, 8.911, 7.859], [2.328, 3.773, 6.826], [6.433, 0.911, 0.217], [10.08, 2.602, 8.387], [11.021, 3.125, 1.836], [6.316, 5.665, 10.389], [10.579, 0.615, 6.32], [0.103, 1.392, 10.794], [5.544, 3.829, 6.871], [8.054, 6.873, 1.073], [1.698, 1.614, 3.204]], "Sr": [[4.968, 8.987, 0.385], [8.084, 11.06, 9.049], [4.234, 0.833, 8.875], [4.686, 10.237, 5.046]]}}, "structure_relaxed_by_dft": {"cubic_cell_side_angstrom": 11.415, "positions_angstrom": {"Ge": [[9.838, 5.965, 5.805], [1.828, 10.346, 10.591], [3.286, 8.408, 8.6], [1.512, 6.424, 10.392], [4.389, 2.94, 1.88]], "O": [[6.956, 1.63, 10.226], [4.263, 8.724, 7.033], [6.19, 10.407, 7.761], [8.672, 5.87, 7.095], [9.479, 2.548, 2.011], [8.015, 5.741, 2.233], [2.194, 4.836, 10.49], [2.015, 2.223, 7.323], [5.263, 3.597, 3.239], [9.07, 9.465, 10.322], [6.102, 2.867, 5.673], [0.696, 6.75, 0.453], [6.922, 4.179, 10.64], [2.922, 10.081, 9.243], [8.962, 6.804, 4.57], [6.062, 5.338, 6.835], [0.497, 2.748, 3.107], [7.691, 0.778, 1.202], [1.527, 0.666, 10.39], [1.988, 7.731, 7.583], [0.631, 0.083, 6.644], [0.346, 9.466, 10.47], [9.796, 1.121, 7.703], [11.323, 6.601, 6.444], [2.692, 10.193, 0.715], [10.363, 9.595, 1.27], [3.405, 0.131, 6.643], [3.942, 2.876, 9.979], [9.439, 6.582, 0.302], [1.151, 0.284, 2.387], [6.589, 7.257, 3.828], [10.209, 4.489, 4.924], [10.398, 9.384, 3.876], [10.713, 7.212, 2.496], [4.004, 4.286, 0.882], [8.617, 3.128, 8.872], [5.313, 1.761, 1.017], [6.827, 7.881, 7.166], [7.759, 9.634, 4.182], [3.926, 3.813, 6.665], [4.72, 5.492, 10.144], [0.283, 2.39, 0.592], [7.101, 6.185, 9.082], [9.516, 10.91, 5.759], [2.999, 2.15, 2.491], [9.206, 0.233, 3.259], [0.304, 6.425, 9.116], [5.083, 8.351, 9.264], [2.747, 7.666, 10.208], [10.4, 0.243, 10.974], [1.904, 5.093, 7.61], [5.851, 10.966, 10.977], [5.614, 9.419, 2.664], [10.72, 3.588, 7.272], [7.344, 4.675, 4.431], [1.292, 3.827, 5.523], [1.963, 1.322, 4.761], [7.875, 8.311, 1.79], [11.076, 2.398, 9.574], [6.076, 3.097, 8.238], [1.201, 9.032, 2.5], [10.878, 4.701, 1.603], [7.401, 2.093, 3.532], [6.686, 6.693, 0.15], [3.249, 10.496, 3.351], [10.664, 1.892, 5.345]], "Si": [[2.056, 0.875, 6.316], [11.029, 8.803, 2.509], [7.722, 6.092, 3.786], [3.706, 4.264, 10.668], [11.14, 3.412, 5.672], [7.126, 3.064, 9.496], [2.118, 10.36, 2.301], [10.319, 9.982, 11.112], [0.996, 6.457, 7.643], [6.934, 8.7, 3.095], [9.199, 10.376, 4.245], [7.178, 6.331, 7.49], [10.784, 6.248, 1.197], [6.542, 3.296, 4.167], [8.444, 1.416, 2.485], [5.703, 8.889, 7.822], [2.311, 3.755, 6.815], [6.395, 0.886, 0.225], [10.059, 2.617, 8.373], [10.978, 3.117, 1.834], [6.299, 5.664, 10.356], [10.547, 0.6, 6.327], [0.118, 1.402, 10.76], [5.526, 3.814, 6.865], [8.041, 6.866, 1.06], [1.672, 1.605, 3.203]], "Sr": [[4.933, 8.93, 0.37], [8.067, 11.032, 9.036], [4.249, 0.819, 8.866], [4.698, 10.225, 5.031]]}}, "run_times": ["melt and quench on the learned potential PET-MAD-S 1.6 (with VASP's single points, to correct its pressure), 6 runs (99 to 102 atoms): 4,808 to 7,058 s each on 4 vCPUs (AMD EPYC).", "r²SCAN+rVV10 relaxation in VASP, 6 runs (99 to 102 atoms): 527 to 3,097 s each on 16 vCPUs (AMD EPYC, Intel Xeon).", "r²SCAN response to a field in VASP, 4 runs (99 to 102 atoms): 914 to 2,741 s each on 16 vCPUs (AMD EPYC, Intel Xeon).", "r²SCAN+rVV10 force constants in VASP, 4 runs (99 to 102 atoms): 1,252 to 1,494 s each on 16 vCPUs (AMD EPYC, Intel Xeon).", "r²SCAN+rVV10 elastic constants in VASP, 6 runs (99 to 102 atoms): 1,915 to 3,014 s each on 16 vCPUs (AMD EPYC, Intel Xeon).", "HSE06 levels in VASP, 4 runs (99 to 102 atoms): 180 to 227 s each on 16 vCPUs (AMD EPYC, Intel Xeon).", "r²SCAN optical spectrum in VASP, 4 runs (99 to 102 atoms): 408 to 935 s each on 16 vCPUs (AMD EPYC, Intel Xeon).", "r²SCAN response to a field in VASP (again, by damped steps, as the Born charges had missed their sum rule) (99 atoms): 2,896 s on 16 vCPUs (AMD EPYC)."]}